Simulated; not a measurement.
{"formula": "Hf(HPO4)2·H2O", "space_group": "P2_1/c", "property": "doping limits", "method": {"name": "r²SCAN+rVV10 supercells of the charged native defects, at one k-point, corrected for their size, and set against HSE06's band edges", "program": "VASP 6.6.1, with our DFT code for the band edges and the permittivity, and pydefect 0.10.1 for the correction", "known_error": "Where two crystals' limits differed by 0.75 eV or more, the one with the lower value had reached the higher measured carrier density in 26 of 26 p-type pairs, mostly against three oxides, and 36 of 47 n-type ones, and in wide gaps the limits can be too hopeful by 0.7 eV or more."}, "notes": ["A limit is the Fermi level at which the first of these native defects costs nothing, and says nothing of whether a dopant dissolves or is shallow.", "The remaining notes are on the crystal's structure and ground state.", "The gap in r²SCAN+rVV10 is typically 20 to 30% too narrow, by our tests."], "values": {"host_band_gap_eV": 7.67, "p_type_limit_above_valence_band_eV": null, "n_type_limit_below_conduction_band_eV": null, "growth_for_these_limits": "the best for each doping", "are_only_lower_bounds": true}, "structure": {"cell": {"a": 8.872, "b": 5.125, "c": 16.065, "beta": 111.76}, "sites": [["Hf", "4e", 0.2412, 0.2498, 0.4892], ["H", "4e", 0.16, 0.1012, 0.2437], ["H", "4e", 0.2073, 0.6189, 0.2508], ["H", "4e", 0.3251, 0.77, 0.3305], ["H", "4e", 0.4286, 0.7416, 0.7302], ["P", "4e", -0.0057, 0.7502, 0.3845], ["P", "4e", 0.4779, 0.757, 0.6074], ["O", "4e", 0.0476, 0.0296, 0.9112], ["O", "4e", 0.0933, 0.2416, 0.7207], ["O", "4e", 0.1243, 0.1554, 0.5737], ["O", "4e", 0.138, 0.5642, 0.9068], ["O", "4e", 0.2719, 0.722, 0.7658], ["O", "4e", 0.3336, 0.5785, 0.5622], ["O", "4e", 0.3704, 0.1668, 0.908], ["O", "4e", 0.437, 0.0377, 0.5737], ["O", "4e", 0.4769, 0.2459, 0.7893]], "relaxed_in": "r²SCAN+rVV10", "starting_structure": "a calculated one from the Materials Project"}, "ground_state": {"method": "r²SCAN+rVV10", "program": "our DFT code", "energy_above_hull_meV_per_atom": 0, "magnetic_order": "none"}, "notes_on_the_results": {"notes": ["The limits are from vacancies of Hf, H, P and O; the vacancy of a whole HPO₄ ion; interstitial Hf, H, P and O; the antisites O on Hf, O on H, O on P, Hf on O, H on O, P on O, P on Hf, P on H, Hf on P, H on Hf and H on P. Of the sites of H and O, only three each were calculated. Net charges are in brackets, with any spin. With its electrons paired, each is taken at its usual charges, or, if it has none, at growing charges of both signs, up to one that is too great for it, and beyond 4 only as far as its ions' full charges lead. Unpaired electrons are tried where one of those states has a level for them. A listed state needn't be the defect's stable one anywhere in the gap, and at a high charge may include carriers that the host traps beside it. No molecular ion was calculated as an interstitial. The supercell has 128 atoms, and its images lie 10.2 Å apart. There, at one mean-value k-point, away from Γ, VASP relaxed 162 defect structures with PBEsol, and then, with r²SCAN+rVV10, each defect's best at each charge that it held. A relaxation stops, often at its first step in the second functional, once it is predicted to gain under 4 meV more in the first or 8 meV in the second, and that gain is counted. One that runs out of steps may have up to 50 meV left. The size correction (after Kumagai and Oba) uses a static permittivity of 5.3 to 7.5 by axis.", "Aligned by the mean electrostatic potential, HSE06's valence-band top lies 0.85 eV below r²SCAN+rVV10's, and its conduction-band bottom 0.52 eV above r²SCAN+rVV10's, whose gap is 6.31 eV with the supercell's settings. These values leave out spin–orbit coupling, which narrows the ground state's gap by 0.05 eV. HSE06 can make a gap this wide too narrow, and both limits too hopeful. In our tests the limits were up to 0.7 eV too hopeful in main-group oxides and nitrides, and the gaps fell shortest in salts, while those of titanates and a tantalate were about right. The chemical potentials are bounded by the crystal's competing phases, calculated in our DFT code with r²SCAN+rVV10 at 0 K, and by H₂ and O₂ at 1000 K and 1 bar, with free energies from CODATA and the NIST-JANAF tables. Any lower form of its own formula is ignored.", "p-type limit: not settled, since a calculation gave no energy for interstitial Hf (4+), interstitial P (5+), P on Hf (+) and P on H (4+) and the whole cell rearranged around the O vacancy (2+), which might pin first. The structures that did settle put it at 1.81 eV or more, counted from the valence-band top into the gap. With the Fermi level at that value, interstitial H (+) costs nothing. This is with chemical potentials, counted from the elements at 0 K, of −10.44 eV for Hf, −1.10 eV for H, −5.47 eV for P and −1.10 eV for O, in equilibrium with O₂ gas at 1000 K and 1 bar, solid (H₃PO₄)₂·H₂O from the Materials Project and solid HfP₂O₇ from the Materials Project.", "In that growth, with the Fermi level at the valence-band top, the formation energies, in the order in which the donors would pin it, are −1.81 eV for interstitial H (+), 0.01 eV for H on O (+), 4.50 eV for P on O (3+), 3.63 eV for P on O (2+, spin 1/2), 2.00 eV for O on H (+), 9.46 eV for Hf on O (2+), 5.60 eV for P on O (+) and 8.82 eV for O on P (+). Where a defect costs more at a greater charge, by these energies it never takes that charge with the Fermi level in the gap. For the HPO₄ vacancy (2+), O on P (2+), a lower form of Hf on O (2+), Hf on O (4+) and a lower form of P on O (3+) there is only a rough estimate from PBEsol, by which each would pin the Fermi level later. Interstitial H (+) has 1 O at 0.99 Å.", "n-type limit: not settled, since a calculation gave no energy for the P vacancy (5−), interstitial O (2−), interstitial H (−) and H on P (4−), which might pin first. The structures that did settle put it at 3.67 eV or more, counted from the conduction-band bottom into the gap. With the Fermi level at that value, the H vacancy (−) costs nothing. This is with chemical potentials, counted from the elements at 0 K, of −8.89 eV for Hf, −0.71 eV for H, −3.54 eV for P and −1.87 eV for O, in equilibrium with H₂ gas at 1000 K and 1 bar, solid (H₃PO₄)₂·H₂O from the Materials Project and solid HfP₂O₇ from the Materials Project.", "In that growth, with the Fermi level at the conduction-band bottom, the formation energies, in the order in which the acceptors would pin it, are −3.67 eV for the H vacancy (−), −8.76 eV for H on Hf (3−), −3.29 eV for H on Hf (2−, spin 1/2), 0.23 eV for Hf on P (−), 0.91 eV for O on H (−), 2.14 eV for P on O (−), 12.13 eV for Hf on O (2−) and 7.21 eV for O on P (−). For the Hf vacancy (4−), a lower form of O on H (−), a lower form of O on P (−), O on P (3−) and a lower form of Hf on O (2−) there is only a rough estimate from PBEsol, by which each would pin the Fermi level later. Around the H vacancy (−), its nearest O (at first 0.97 Å away) moves about 0.2 Å outwards.", "O on H (3+) and O on P (3+) are left out, since each doesn't hold that charge here, and takes electrons from the valence band or from distant atoms. O on H (3−), O on H (2−) and P on O (3−) are left out, since each doesn't hold that charge here, and gives electrons to the conduction band or to distant atoms. O on Hf (2+), O on Hf (4+), O on H (2+), Hf on O (6+), Hf on O (3+), Hf on O (+), P on O (5+), P on O (7+), O on Hf (2−), O on Hf (4−), O on Hf (6−), O on P (5−), O on P (7−), O on P (2−), Hf on O (4−), Hf on O (−), Hf on O (3−) and P on O (2−) are left out, since each gave no energy, so a limit may in truth lie deeper in the gap. Whether a defect holds a charge was tested only in PBEsol or r²SCAN, so a state that is left out might be held with the Fermi level between r²SCAN's band edge and HSE06's. One of the runs for each of O on H (+), O on H (3+), O on P (+), O on P (3+), Hf on O (4+), P on O (3+), O on H (−), O on H (3−), O on P (−), O on P (3−), Hf on O (2−) and P on O (3−) gave no usable energy, so a cheaper form may have been missed."]}, "run_times": {"this_property": ["Our DFT code, r²SCAN single point, 2 runs (64 atoms): 12 s (18 k-points) and 21 s (60 k-points) on 16 vCPUs (AMD EPYC).", "Our DFT code, r²SCAN single point with band energies, 3 runs (64 atoms): from 10 s (30 k-points, bands at 4 k-points) to 25 s (18 k-points, bands at 21 k-points) on 16 vCPUs (AMD EPYC), summing to 55 s.", "Our DFT code, HSE06 single point with band energies (64 atoms, 8 k-points, bands at 1 k-point): 4.8 min on 16 vCPUs (AMD EPYC).", "Our DFT code, r²SCAN DFPT Γ-point phonons, permittivity and Born charges with their ground state (64 atoms, 18 k-points): 85 min on 16 vCPUs (AMD EPYC).", "pydefect, finite-size charge corrections, 87 runs: 2 to 4 s each on 4 vCPUs, summing to 3.7 min.", "Its runs, timed or not, include those on the perfect crystal, and any on an element, but not those behind its hull of competing phases."]}}